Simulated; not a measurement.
{"formula": "NaCaIrH6", "space_group": "F-43m", "property": "large polarons", "method": {"name": "r²SCAN, by Fröhlich's model and Feynman's solution of it, from the band masses, the Born charges and the vibrations at Γ", "program": "dft", "known_error": "In our tests on six simple semiconductors and halides, the electrons' coupling lay within 20% of the value that follows from measurements in five (listed by Devreese, arXiv:cond-mat/0004497) and was half of it in CuCl (whose measured phonon we took from memory), and holes, edges of d or f bands and compounds of Pb, Bi or Po weren't tested."}, "notes": ["Spin–orbit coupling is left out. Where an edge is made of the levels of Ir, other than s levels, it can change that carrier's mass severalfold, and the other values change with the mass.", "Masses are in electron masses, at the polar phonons' energy from each band edge, and α is the Fröhlich coupling. The model leaves out short-range forces, which can trap a carrier whatever its α.", "Here k is in the reciprocal vectors of the cell that is given.", "The remaining notes are on the crystal's structure and ground state.", "The gap in r²SCAN is typically 20 to 30% too narrow, by our tests.", "With spin–orbit coupling a gap in r²SCAN is usually too narrow, so it needn't be nearer the real one than the gap without."], "structure": {"cell": {"a": 7.175}, "sites": [["Na", "4a", 0, 0, 0], ["Ca", "4b", 0.5, 0.5, 0.5], ["Ir", "4c", 0.25, 0.25, 0.25], ["H", "24g", 0.0177, 0.25, 0.25]], "relaxed_in": "r²SCAN", "starting_structure": "a calculated one from the Materials Project"}, "values": {"electron_frohlich_coupling": 2.14, "electron_polaron_binding_meV": 88, "electron_polaron_mass_m_e": 0.79, "hole_frohlich_coupling": null, "hole_polaron_binding_meV": null, "hole_polaron_mass_m_e": null, "mean_longitudinal_polar_phonon_meV": 40}, "ground_state": {"method": "r²SCAN", "program": "dft", "energy_above_hull_meV_per_atom": 0, "magnetic_order": "none"}, "notes_on_the_results": {"notes": ["ε∞ is 3.66 and ε₀ is 8.15, and 1/ε∞ − 1/ε₀, as a mean over directions, is 0.151. The longitudinal polar modes that screen most lie between 29 and 226 meV. One mean stands for them only roughly.", "Electrons, at X: the conductivity mass is 0.52, and α uses ⟨√m⟩² = 0.52. Summed over the polar modes, α is 2.14, and with a mean phonon of 40 meV the length √(ħ/2mω) is 13.5 Å. The polaron is bound by 88.0 meV, and its mass is 0.79.", "Holes, at W: the conductivity mass is 24, and α uses ⟨√m⟩² = 36. Summed over the polar modes, α is 17.66, and with a mean phonon of 40 meV the length √(ħ/2mω) is 1.6 Å. The polaron is bound by 1440 meV, and its mass is 150000. With the band's anisotropy, the coupling is taken to add to the polaron's mass as α = 24.27 would in a round band. By direction and band, the masses run from about 14 to 400 or more, so one mass stands for them only roughly. The polaron's binding and mass are unsure, since so strongly coupled a carrier may well trap itself and hop, which a large polaron's model doesn't describe. None of these numbers for the holes counts as a value, since in r²SCAN another valley at a point near k = (1, 0.22, 0.22), or a flat stretch of the band, lies within 0.05 eV of their edge, and the model leaves that out."]}, "run_times": {"this_property": ["r²SCAN DFPT Γ-point phonons, permittivity and Born charges with their ground state (9 atoms, 5×5×5 k-mesh, further k-points of its own for the field's response): 23 s on 4 vCPUs (AMD EPYC).", "r²SCAN single point with band energies, 4 runs (9 atoms, 5×5×5 k-mesh): from 5 s (bands at 11 k-points) to 10 s (bands at 56 k-points) on 4 vCPUs (AMD EPYC), summing to 30 s.", "Together these used 3.5 vCPU-minutes."]}}